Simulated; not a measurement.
{"material": "amorphous C₇₆Si₂₄ at 2.049 g/cm³", "family": "covalent amorphous films", "design": {"base": "C", "second": "Si", "second_percent": 24, "third": null, "third_percent": 0, "fourth": null, "fourth_percent": 0, "packing": 71}, "nominal_atomic_percent": {"C": 76.0, "Si": 24.0}, "method": "One cell of this glass, which learned potentials quenched from the melt and DFT then relaxed. One cell's values scatter about the glass's. Springs hindered gas molecules from forming while it was hot, and where there is Si they also hinder any O from bonding to C or H. The density is an input. So fast a quench leaves far more dangling bonds than a real film has, and the composition may really crystallise or unmix. VASP then calculated the cells in r²SCAN+rVV10 at one k-point, without spin. A cell counts as relaxed if no force is over 0.15 eV/Å. A learned potential proposes how the ions follow a strain or a field, and directions in which it slides are pinned. That can leave one cell's modulus a fifth too high. The moduli are Voigt's averages, an upper bound. Neighbours are counted within 0.4 Å of the sum of their covalent radii but not across four-membered rings, and their means are over the atoms other than hydrogen. The mean bond length averages each kind of bond's median, and leaves out bonds to hydrogen. The formation energy is from the elements' crystals and molecules, whose runs had their own cutoff and k-meshes, with no correction. The electrons' responses are plain r²SCAN's. The spectrum is of independent electrons on a finer mesh, with the empty bands raised by HSE06's shift. The index is at 633 nm, from ε∞ in a finite field, with that spectrum's dispersion. A defect's absorption can pull a cell's index below √ε∞.", "check_against_measurements": {"summary": "Against measurements on deposited films, at their measured densities, this method's mean error, and its root-mean-square error in a change, were: Young's modulus 15% high and 31% (9 cases, and 4 with no value); index 31% high and 76% (10 cases, and 7 with no value); dielectric constant κ 4% low and 23% (13 cases, and 1 with no value). Over amorphous materials of all sorts, they were 1% high and 2% for 50 bond lengths, and 1% high and 13% for 53 coordination numbers. The index did no better than predicting no change. No formation energy or thermal conductivity was compared.", "properties": {"Young's modulus": {"bar": "missed, with an error in a change of 31%, against a bar of 22% and 143% for predicting no change", "least_change_taken_as_resolved": "37%"}, "dielectric constant κ": {"bar": "missed, with an error in a change of 23%, against a bar of 15% and 40% for predicting no change", "least_change_taken_as_resolved": "27%"}, "mean bond length": {"bar": "missed, with an error in a change of 2.7% among films, against a bar of 2% and 22% for predicting no change", "least_change_taken_as_resolved": "4%"}, "mean coordination number": {"bar": "missed, with an error in a change of 13% (15% among films), against a bar of 10% and 69% for predicting no change", "least_change_taken_as_resolved": "17%"}}, "failed": {"refractive index": "an error in a change of 76%, against a bar of 3.5% and 18% for predicting no change"}}, "atoms_in_the_cell": {"C": 76, "Si": 24}, "density_g_per_cm3": 2.049, "youngs_modulus_gpa": 151.992, "mean_coordination": 3.22, "mean_bond_length_angstrom": 1.698, "formation_energy_ev_per_atom": 0.545, "pressure_gpa": -4.878, "bulk_modulus_gpa": 88.976, "shear_modulus_gpa": 62.533, "failures": [], "structure_from_the_learned_potential": {"cubic_cell_side_angstrom": 10.875, "positions_angstrom": {"C": [[1.967, 7.247, 2.367], [6.196, 4.077, 10.178], [6.957, 7.136, 1.424], [8.144, 5.477, 7.635], [0.606, 7.121, 2.401], [5.852, 6.398, 4.55], [7.04, 8.217, 9.57], [5.121, 6.229, 10.406], [6.747, 10.542, 7.004], [3.123, 8.581, 7.638], [1.046, 3.022, 7.491], [5.321, 3.715, 9.022], [4.649, 5.476, 4.093], [5.995, 5.261, 0.069], [0.678, 7.52, 6.073], [9.537, 3.336, 2.528], [3.285, 4.453, 7.471], [3.155, 1.913, 7.754], [2.525, 5.804, 7.276], [4.462, 3.381, 5.305], [0.818, 10.476, 2.721], [3.971, 6.373, 3.161], [10.569, 9.518, 2.481], [7.975, 8.008, 2.124], [3.084, 6.43, 6.027], [4.724, 2.09, 5.742], [4.702, 10.54, 5.15], [2.439, 3.184, 7.579], [0.919, 2.203, 2.801], [4.423, 7.683, 3.26], [4.017, 4.368, 6.127], [5.601, 2.538, 8.219], [4.94, 1.104, 4.793], [7.439, 1.983, 2.455], [8.61, 6.437, 8.538], [9.027, 10.813, 7.101], [9.674, 0.825, 2.519], [7.836, 7.511, 8.95], [9.595, 9.049, 5.534], [2.353, 2.39, 3.01], [7.382, 4.549, 2.083], [2.948, 3.664, 3.229], [10.525, 8.249, 5.672], [6.69, 3.264, 2.481], [6.877, 10.326, 2.951], [10.448, 8.102, 2.408], [6.81, 5.7, 1.299], [8.878, 2.016, 2.463], [2.699, 6.087, 2.711], [7.254, 9.79, 5.94], [3.411, 9.973, 7.923], [9.198, 7.357, 2.304], [0.451, 1.893, 8.165], [8.675, 9.877, 6.06], [3.892, 5.559, 5.403], [5.574, 7.712, 4.101], [0.245, 0.909, 2.684], [4.466, 3.88, 3.822], [2.305, 10.308, 3.071], [8.781, 4.607, 2.362], [0.087, 3.375, 2.685], [6.619, 0.855, 2.864], [0.017, 5.809, 2.461], [6.736, 6.058, 5.538], [4.246, 5.908, 9.356], [8.03, 9.575, 2.4], [9.509, 5.872, 2.337], [7.818, 0.371, 7.674], [5.286, 1.499, 3.369], [7.286, 5.763, 6.598], [0.755, 4.634, 2.655], [9.313, 10.262, 2.41], [4.614, 1.803, 7.281], [5.467, 2.995, 3.105], [2.151, 4.783, 2.891], [4.261, 4.646, 8.707]], "Si": [[2.837, 10.178, 4.909], [3.122, 8.729, 2.381], [0.66, 5.975, 7.064], [2.862, 10.27, 9.702], [7.763, 3.102, 10.419], [0.912, 7.796, 9.859], [4.934, 10.782, 7.054], [3.439, 0.978, 2.505], [5.87, 7.869, 0.038], [4.248, 9.445, 0.468], [10.704, 3.922, 6.447], [2.896, 1.802, 9.695], [10.767, 0.198, 7.745], [0.568, 1.906, 10.022], [7.336, 1.966, 8.428], [0.525, 10.131, 9.859], [4.423, 0.934, 0.35], [9.949, 3.868, 10.016], [2.186, 0.347, 7.008], [2.93, 7.069, 8.658], [8.841, 3.72, 7.84], [10.336, 6.098, 9.179], [6.132, 9.447, 4.496], [2.428, 8.138, 5.97]]}}, "structure_relaxed_by_dft": {"cubic_cell_side_angstrom": 10.875, "positions_angstrom": {"C": [[1.973, 7.246, 2.349], [6.198, 4.062, 10.152], [6.965, 7.128, 1.432], [8.147, 5.447, 7.625], [0.606, 7.116, 2.369], [5.851, 6.378, 4.536], [7.113, 8.194, 9.578], [5.128, 6.219, 10.405], [6.759, 10.581, 6.962], [3.047, 8.586, 7.702], [1.013, 3.105, 7.591], [5.318, 3.723, 8.989], [4.651, 5.467, 4.085], [5.997, 5.246, 0.062], [0.62, 7.439, 6.073], [9.545, 3.342, 2.542], [3.279, 4.466, 7.47], [3.103, 1.917, 7.747], [2.508, 5.811, 7.286], [4.44, 3.383, 5.31], [0.82, 10.466, 2.719], [3.971, 6.365, 3.156], [10.581, 9.524, 2.461], [7.974, 7.996, 2.128], [3.071, 6.456, 6.028], [4.681, 2.083, 5.734], [4.681, 10.523, 5.146], [2.409, 3.216, 7.628], [0.928, 2.201, 2.82], [4.422, 7.679, 3.245], [3.987, 4.376, 6.125], [5.592, 2.562, 8.155], [4.928, 1.092, 4.79], [7.46, 1.993, 2.505], [8.668, 6.411, 8.508], [9.055, 0.054, 6.998], [9.686, 0.832, 2.534], [7.903, 7.474, 8.95], [9.612, 9.058, 5.509], [2.368, 2.385, 3.024], [7.378, 4.546, 2.091], [2.962, 3.658, 3.221], [10.493, 8.194, 5.647], [6.707, 3.268, 2.517], [6.895, 10.319, 2.957], [10.45, 8.09, 2.385], [6.806, 5.681, 1.301], [8.903, 2.026, 2.482], [2.695, 6.082, 2.691], [7.276, 9.789, 5.92], [3.384, 9.998, 7.917], [9.211, 7.356, 2.301], [0.31, 2.11, 8.355], [8.7, 9.936, 5.995], [3.864, 5.567, 5.4], [5.571, 7.7, 4.079], [0.256, 0.909, 2.696], [4.46, 3.872, 3.827], [2.328, 10.293, 3.072], [8.792, 4.605, 2.37], [0.1, 3.373, 2.706], [6.643, 0.864, 2.897], [0.025, 5.8, 2.442], [6.682, 6.043, 5.57], [4.24, 5.903, 9.359], [8.033, 9.572, 2.397], [9.515, 5.861, 2.334], [7.83, 0.433, 7.598], [5.318, 1.501, 3.396], [7.291, 5.748, 6.601], [0.766, 4.624, 2.651], [9.325, 10.264, 2.398], [4.572, 1.798, 7.269], [5.476, 2.991, 3.133], [2.159, 4.776, 2.876], [4.257, 4.656, 8.694]], "Si": [[2.817, 10.16, 4.92], [3.129, 8.728, 2.347], [0.643, 5.835, 6.998], [2.868, 10.336, 9.69], [7.676, 2.956, 10.448], [0.959, 7.732, 9.959], [4.927, 10.775, 7.054], [3.435, 0.967, 2.507], [5.903, 7.846, 0.022], [4.253, 9.422, 0.425], [10.725, 3.786, 6.278], [2.913, 1.872, 9.748], [10.756, 0.364, 7.746], [0.579, 1.924, 10.206], [7.332, 2.015, 8.346], [0.512, 10.168, 9.834], [4.473, 0.915, 0.362], [9.891, 3.816, 10.025], [2.165, 0.365, 6.962], [2.914, 7.051, 8.694], [8.873, 3.7, 7.81], [10.409, 6.044, 9.132], [6.126, 9.433, 4.504], [2.355, 8.133, 6.028]]}}, "run_times": ["melt and quenches on learned NEPs in LAMMPS, and an anneal on PET-MAD-S 1.6, 6 runs (100 atoms): 2,576 to 4,390 s each on 4 vCPUs (AMD EPYC, Intel Xeon).", "r²SCAN+rVV10 relaxation in VASP, 4 runs (100 atoms): 276 to 792 s each on 16 vCPUs (AMD EPYC, Intel Xeon).", "a step, with no result, 2 runs: 44 to 74 s each on 16 vCPUs (AMD EPYC, Intel Xeon).", "r²SCAN+rVV10 elastic constants in VASP, 4 runs (100 atoms): 769 to 992 s each on 16 vCPUs (AMD EPYC).", "HSE06 levels in VASP, 2 runs (100 atoms): 80 to 118 s each on 16 vCPUs (AMD EPYC).", "r²SCAN optical spectrum in VASP, 2 runs (100 atoms): 346 to 353 s each on 16 vCPUs (Intel Xeon)."]}